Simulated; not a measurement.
{"formula": "La2ZnO4", "space_group": "C2/m", "property": "electric field gradients and quadrupole couplings", "method": {"name": "r²SCAN", "program": "dft", "known_error": "In our tests on 74 crystals, 83 quadrupole couplings of various elements lay typically 10% from the measured ones, and within 25% four times in five, though small ones can be far off."}, "notes": ["The gradients are for atoms at rest. Vzz is the tensor's principal value of largest size. A coupling is the size of eQVzz/h, for the isotope's tabulated quadrupole moment Q (Stone, IAEA, INDC(NDS)-0833, 2021). A site's number counts its element's sites in the structure's order.", "The remaining notes are on the crystal's structure and ground state.", "The gap in r²SCAN is typically 20 to 30% too narrow, by our tests."], "caution": "Some of these results are doubtful; see the notes after them.", "values": {"sites": {"La1": {"Vzz_1e21_V_per_m2": -9.72, "asymmetry": 0.82, "Vzz_axis": "at 58° to its shortest bond (to O)", "isotope": "139La", "quadrupole_coupling_size_MHz": 48.4, "highest_NQR_line_MHz": 9.62}, "La2": {"Vzz_1e21_V_per_m2": 12.4, "asymmetry": 0.48, "Vzz_axis": "at 90° to its shortest bond (to O)", "isotope": "139La", "quadrupole_coupling_size_MHz": 61.6, "highest_NQR_line_MHz": 12.9}, "Zn": {"Vzz_1e21_V_per_m2": -16.6, "asymmetry": 0.06, "isotope": "67Zn", "quadrupole_coupling_size_MHz": 49.0, "highest_NQR_line_MHz": 14.7}, "O1": {"Vzz_1e21_V_per_m2": 0.87, "asymmetry": 0.7, "isotope": "17O", "quadrupole_coupling_size_MHz": 0.536, "highest_NQR_line_MHz": 0.149}, "O2": {"Vzz_1e21_V_per_m2": -3.47, "asymmetry": 0.47, "isotope": "17O", "quadrupole_coupling_size_MHz": 2.15, "highest_NQR_line_MHz": 0.619}, "O3": {"Vzz_1e21_V_per_m2": 6.0, "asymmetry": 0.18, "isotope": "17O", "quadrupole_coupling_size_MHz": 3.71, "highest_NQR_line_MHz": 1.11}, "O4": {"Vzz_1e21_V_per_m2": 6.05, "asymmetry": 0.32, "isotope": "17O", "quadrupole_coupling_size_MHz": 3.74, "highest_NQR_line_MHz": 1.1}}}, "structure": {"cell": {"a": 13.957, "b": 3.816, "c": 10.078, "beta": 118.47}, "sites": [["La", "4i", 0.1161, 0, 0.4512], ["La", "4i", 0.3482, 0, 0.1868], ["Zn", "4i", 0.341, 0, 0.7846], ["O", "4i", 0.0756, 0, 0.6561], ["O", "4i", 0.2588, 0, 0.3637], ["O", "4i", 0.2907, 0, 0.9221], ["O", "4i", 0.4447, 0, 0.7211]], "relaxed_in": "r²SCAN", "starting_structure": "a guess, made by putting other elements into another crystal's structure, and relaxing or resizing it with learned potentials"}, "ground_state": {"method": "r²SCAN", "program": "dft", "energy_above_hull_meV_per_atom": 47, "magnetic_order": "none"}, "notes_on_the_results": {"notes": ["Where the asymmetry is near 1, Vzz's sign and axis say little.", "The remaining notes are on the crystal's structure and ground state.", "Another structure of this formula, one from the Materials Project in space group Pnma, lies 10 meV per atom below the crystal."]}, "run_times": {"this_property": ["r²SCAN single point with electric field gradients (14 atoms, 200 k-points): 6 s on 16 vCPUs (AMD EPYC)."]}}